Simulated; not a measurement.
{"formula": "KNa3TcO5", "space_group": "C2/m", "property": "band gap", "method": {"name": "HSE06, without phonons or spin–orbit coupling", "program": "dft", "known_error": "In our one test on a magnet of a 4d or 5d metal HSE06's gap was about 2 eV wider than the measured one, and in 44 magnetic insulators of 3d metals it missed by 0.7 eV on average."}, "notes": ["Whether the gap is direct is judged in the zone of the magnetic cell, which is twice as large as the crystal's primitive cell and folds its bands.", "An atomic sphere holds only a third to three quarters of a 4d or 5d ion's spin.", "The remaining notes are on the crystal's structure and ground state.", "r²SCAN can choose the wrong magnetic order, or give one to a crystal that really has none."], "caution": "Some of these results are doubtful; see the notes after them.", "values": {"band_gap_eV": 1.82, "gap_type": "indirect", "least_direct_gap_eV": 1.87, "sizes_of_the_largest_moments_within_atomic_spheres_μB": {"Tc": 0.47}}, "structure": {"cell": {"a": 8.924, "b": 7.449, "c": 8.945, "beta": 103.99}, "sites": [["K", "4g", 0, 0.2491, 0], ["Na", "4i", 0.3129, 0, 0.2343], ["Na", "8j", 0.0967, 0.2432, 0.3864], ["Tc", "4i", 0.1936, 0, 0.7656], ["O", "4i", 0.023, 0, 0.2391], ["O", "4i", 0.2474, 0, 0.969], ["O", "4i", 0.4048, 0, 0.7498], ["O", "8j", 0.1649, 0.2135, 0.6572]], "relaxed_in": "r²SCAN", "starting_structure": "a guess, made by putting other elements into another crystal's structure, and relaxing or resizing it with learned potentials"}, "ground_state": {"method": "r²SCAN", "program": "dft", "energy_above_hull_meV_per_atom": 0, "band_gap_eV": 0.42, "magnetic_order": "antiferromagnetic"}, "notes_on_the_results": {"notes": ["HSE06 can hold up moments and open a false gap in a compound of a 4d or 5d metal that is really a metal, as many ruthenates and molybdates are."]}, "run_times": {"this_property": ["HSE06 single point with band energies (40 atoms, 18 k-points, bands at 6 k-points, spin-polarised): 2.5 min on 32 vCPUs (Intel Xeon)."]}}